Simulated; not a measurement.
{"formula": "CuInNpSe3", "space_group": "Cmcm", "property": "relaxed structure and formation energy", "method": {"name": "r²SCAN+rVV10", "program": "dft", "known_error": "On compounds of Pa to Cm in our tests, with or without rVV10, it missed over 50 measured formation enthalpies by 0.07 to 0.08 eV per atom and 147 volumes by 2.2% on average."}, "notes": ["A learned potential took the relaxation's first steps, and DFT finished it. No distortion of lower symmetry was looked for, except any that an order of spins or orbitals brings, so the crystal may be unstable against one.", "The values with spin–orbit coupling rest on a further run, with no atom moved and the spins started along c. All the others leave it out. With Pa to Cm we haven't tested the coupling's effect on the formation energy against measurement, and it can differ much between functionals and between programs.", "The hull is built from a list of measured and predicted phases of these elements, in the same method. Most of those were relaxed by a learned potential and then loosely by DFT, which in a few left the potential's cell as it was.", "In our tests the cohesive energies of 22 transition metals missed by 0.4 eV per atom on average, and a compound carries its elements' errors in proportion.", "In our tests the cohesive energies of Th to Cm missed by up to 1 eV per atom.", "A label such as Se1 counts that element's sites, in the structure's order.", "The formation energy is relative to fcc Cu, fcc In, α-Np and trigonal Se.", "Our list of phases has no other structure of this formula, so none was compared.", "A partly filled 5f shell has several states in r²SCAN, and a calculation can end in one that is up to 0.1 eV per atom above the lowest, with another gap and another ranking of the magnetic orders.", "The moments on neptunium are the spins alone, without the orbital moment, which opposes the spin and is usually as large or larger. The real moments on neptunium, and their order, may be quite different, or they may vanish.", "Neptunium has no stable isotope, so this crystal is radioactive.", "r²SCAN+rVV10 can choose the wrong magnetic order, or give one to a crystal that really has none."], "caution": "Some of these results are doubtful; see the notes after them.", "structure": {"cell": {"a": 4.051, "b": 14.107, "c": 10.592}, "sites": [["Cu", "4c", 0, 0.4656, 0.25], ["In", "4c", 0, 0.7498, 0.25], ["Np", "4a", 0, 0, 0], ["Se", "4c", 0, 0.068, 0.25], ["Se", "8f", 0, 0.3674, 0.0626]], "relaxed_in": "r²SCAN+rVV10", "before_relaxation": {"source": "a calculated one from the Alexandria database", "space_group": "Cmcm", "cell": {"a": 4.063, "b": 14.592, "c": 10.592}, "sites": [["Cu", "4c", 0, 0.4681, 0.25], ["In", "4c", 0, 0.7545, 0.25], ["Np", "4a", 0, 0, 0], ["Se", "4c", 0, 0.0679, 0.25], ["Se", "8f", 0, 0.3719, 0.0615]]}}, "values": {"formation_energy_eV_per_atom": -0.98, "energy_above_hull_meV_per_atom": 84, "cohesive_energy_eV_per_atom": 4.28, "band_gap_eV": 0.4, "gap_is_direct": false, "least_direct_gap_eV": 0.59, "density_g_per_cm3": 7.16, "volume_Å3_per_atom": 25.22, "magnetic_order": "antiferromagnetic", "kind_of_order_is_decided_in_this_method": true, "net_moment_μB_per_formula_unit": 0.0, "formation_energy_with_spin_orbit_eV_per_atom": -0.969, "band_gap_with_spin_orbit_eV": 0.39, "dimensions_of_bonding": 3, "is_polar": false, "nearest_neighbours_Å": {"Cu–Se": 2.42, "Np–Se": 2.82, "In–Se": 3.27}, "neighbours": {"Cu": "4 Se (2 at 2.42 and 2 at 2.49 Å) [CuSe₄ tetrahedron]", "In": "8 Se (2 at 3.27, 4 at 3.28 and 2 at 3.70 Å) and 2 Cu at 3.66 Å", "Np": "6 Se (2 at 2.82 and 4 at 2.84 Å) [NpSe₆ octahedron]", "Se1": "2 Cu at 2.49 Å (109° apart), 2 Np at 2.82 Å and 2 In at 3.27 Å", "Se2": "1 Cu at 2.42 Å, 2 Np at 2.84 Å and 3 In (2 at 3.28 and 1 at 3.70 Å)"}, "shortest_distances_of_other_pairs_Å": {"Cu–Np": 3.37}, "lowest_mixture_of_other_formulas": [{"formula": "Np3Se5", "space_group": "Pnma", "share_of_atoms": 0.444, "formation_energy_eV_per_atom": -1.8, "structure_is_from": "the Materials Project"}, {"formula": "InSe", "space_group": "R3m", "share_of_atoms": 0.222, "formation_energy_eV_per_atom": -0.654, "structure_is_from": "the Materials Project"}, {"formula": "CuInSe2", "space_group": "I-42d", "share_of_atoms": 0.222, "formation_energy_eV_per_atom": -0.537, "structure_is_from": "the Materials Project"}, {"formula": "Cu", "share_of_atoms": 0.111}], "energy_above_that_mixture_meV_per_atom": 84}, "notes_on_the_results": {"notes": ["Through its 4 Se, Cu shares edges with 3 In and 4 Np, and corners with 2 Cu (Cu–Se–Cu 109°) and 4 In. Through its 8 Se, In shares faces with 2 In, edges with 3 Cu, 4 In and 6 Np, and corners with 4 Cu and 4 Np. Through its 6 Se, Np shares edges with 4 Cu, 6 In and 2 Np, and corners with 4 In and 2 Np (Np–Se–Np 140°).", "Its gap is called direct or indirect in the zone of the magnetic cell, which is twice as large as the crystal's primitive cell and folds its bands. r²SCAN puts the filled 5f levels of neptunium too high and the empty ones too low, so the real gap may be much wider than r²SCAN's.", "Spin–orbit coupling changes the gap by at most a third, and on average narrows the direct gaps by under a third of the least one, so the bands are taken not to be inverted by it. Its band edges weren't searched for again with spin–orbit coupling, so its gap with that may be too wide."]}, "run_times": {"relaxation_and_ground_state": ["The learned potential PET-OMat, first guess at the structure, which DFT may not use (12 atoms): 11 s on 4 vCPUs (AMD EPYC).", "r²SCAN+rVV10 single point (12 atoms, 48 k-points, spin-polarised): 3.8 min on 4 vCPUs (Intel Xeon).", "r²SCAN+rVV10 single point, 10 runs (spin-polarised, light settings): from 63 s (12 atoms, 160 k-points) to 13 min (24 atoms, 96 k-points) on 16 vCPUs, summing to 41 min.", "r²SCAN+rVV10 relaxation, with its SCF unconverged, 2 runs (12 atoms, spin-polarised): 3.4 min (144 k-points) and 5.6 min (288 k-points) on 16 vCPUs (Intel Xeon).", "r²SCAN+rVV10 relaxation, 3 runs (spin-polarised): from 5.4 min (24 atoms, 72 k-points, 2 steps) to 34 min (12 atoms, 144 k-points, 10 steps) on 16 vCPUs (Intel Xeon), summing to 47 min.", "r²SCAN+rVV10 relaxation (12 atoms, 288 k-points, spin-polarised, 4 steps): 14 min on 32 vCPUs (Intel Xeon).", "r²SCAN+rVV10 single point with band energies, 4 runs (24 atoms, spin-polarised): from 4.9 min (20 k-points, bands at 13 k-points) to 14 min (72 k-points, bands at 11 k-points) on 16 vCPUs (Intel Xeon), summing to 38 min.", "r²SCAN+rVV10+SOC single point with band energies (24 atoms, 20 k-points, bands at 13 k-points): 23 min on 16 vCPUs (Intel Xeon).", "Together these used 50 vCPU-hours."]}}